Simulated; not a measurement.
{"property": "capture of carriers at a defect's level", "host": "germanium", "formula": "Ge", "space_group": "Fd-3m", "defect": "B on a site of Ge next to a vacancy of Ge", "symbol": "B_Ge–v_Ge", "level": "(-2/-3)", "series": ["Capture at the levels of B_Ge–v_Ge in germanium", "Capture at the (-2/-3) level of B_Ge in germanium, alone and with a neighbouring defect", "Capture at the (-2/-3) level of v_Ge in germanium, alone and with a neighbouring defect"], "method": "Every value is calculated by DFT, and not measured, in our plane-wave PAW DFT code. Each is under its method's name: the screened hybrid HSE06; DD-r²SCAN, which is r²SCAN with a share of 1/ε∞ = 0.065 of unscreened exact exchange; the middle-range hybrid HISS; or plain r²SCAN, whose gap is too narrow. The cell has 216 sites, on the measured lattice (at 298 K, doi:10.1107/S0021889875010965), with a shifted 2×2×2 k-mesh and smooth cutoffs centred on 360 eV (HSE06 and HISS) and 390 eV (DD-r²SCAN and r²SCAN). The defect's runs and the band edges take large frozen cores for Ge. Each charge's start came from a search of many sites, shapes and spins in r²SCAN and HSE06, on an earlier build. HSE06 relaxed those starts. To find two states that a downhill path joins, one charge's structure is then given the other charge and relaxed. Each method relaxed both states at those spins, and followed each along the line through the minima, with closed shells kept unpolarised. Lower electronic states were searched for at both minima's structures, and not at the other points. The points take a looser SCF tolerance than the default, which moved a test's energy by under 0.2 meV. Where the carrier leaves its orbital on the defect, the difference of the two curves is extended as a straight line. Levels have Kumagai and Oba's correction (Phys. Rev. B 89, 195205), and count from that method's own band edges. Cross-sections follow Alkauskas, Yan and Van de Walle (Phys. Rev. B 90, 075202), on each method's anharmonic curves. All take HSE06's electron–phonon coupling with the bands within 26 meV of the edge, uncorrected for the cell's charge, and a point charge's Sommerfeld factor at HSE06's harmonic mean mass. That analysis is by our own code. There is no spin–orbit coupling, dispersion term, vibrational entropy or narrowing of the gap by vibrations.", "lab_check": {"result": "This kind missed most of the marks that were set before it was compared with measurements. Only its levels passed. The figures are HSE06's, mostly for Si, Ge and GaN, and no gate oxide or silicon nitride was checked.", "levels": "Passed in HSE06 and DD-r²SCAN, and missed in the other two. 55 of 57 were found, and missed by 0.13 eV on average (10% of the gap), and by up to 0.67. DD-r²SCAN's missed by 0.13, HISS's by 0.18 and r²SCAN's by 0.28. Differences within a host missed by 0.14 eV, which is 90% of their mean size, though those over 0.2 eV had the right sign in 93% of pairs. The only three in oxides (Ga₂O₃ and ZnO) were all about 0.4 eV too shallow (34 to 71% of their depth). HSE06's gaps of GaN and AlN are 8% too narrow, and the other hybrids' 5 to 16% too wide. Oxides' gaps may be further off.", "relaxation_energies": "Missed. 20 were too large by 0.17 eV on average (53% of the measured mean), as an offset and not a factor, and the other hybrids' were larger still. In GaN about 0.07 eV of that comes from how the measured ones are defined. Changes within a host were good to 28%, and those over 0.1 eV had the right sign in 96% of pairs. Ten phonon energies were 37% too low, largely as they leave out the ions beyond the cell.", "light": "Missed. All 16 energies were too low, by 0.45 eV on average (17%; DD-r²SCAN's missed by 12% and HISS's by 11%) and by up to 1.3 in ZnO, though changes over 0.2 eV within a host all had the right sign. Ten widths in GaN were within 11% on average, but their order was unreliable.", "cross_sections": "Missed badly. 30 of 44 got a value. The 16 that release under three times their relaxation energy were off by a median factor of 10, and by up to 10⁵. The other 14 were off by a median factor of about 6,000, and by up to 10¹⁰ or more, nearly all too low, as were all 7 at attractive centres.", "barriers": "Missed. The cross-sections' own had a value for only 11, which missed by 0.02 eV on average, or as much as their size. Of the 16 classical barriers on the curves, 8 were under 0.1 eV, and the rest were 0.12 to 2.3 eV. So a high barrier or a small cross-section here doesn't show that the real capture is slow."}, "known_error": "A random sample, of 69 levels of 25 defects, was repeated in HSE06 in a cell about twice as large, at one k-point. In gaps over 2 eV the levels moved by 0.3% of the gap on average, the relaxation energies by 1.5% of their mean and the barriers by 5% of theirs. In narrower gaps those were 1.3%, 7% and 27%, the last mostly in a few cases. Cross-sections typically moved under twofold, but at worst by over 10⁵ (in Ge). By the later, fuller set of those repeats, about one in nine distances between the minima, and one in seven Huang–Rhys factors, moved by 10% or more. Searching 26 crossings in all coordinates changed their barriers by about 20% of their mean, and lowered 5 by over 0.1 eV. In a small cell, VASP's HSE06 repeated 172 sums of the two relaxation energies to 0.3% of their mean in the wider gaps, and to 0.5% in the narrower. In one more it ended in another electronic state, and was 55% higher. A barrier that rests on an extended curve is rough. Searching 61 defects again, with three times the random moves, found a lower state at 7 of their 183 stable charges (4%).", "definitions": "Q is the mass-weighted distance along the straight line from the higher charge's minimum (x = 0) to the lower's (x = 1). A charge's relaxation energy is its energy at the other's structure above its own minimum. Its phonon energy is from the cell's curvature along Q about that minimum, and its Huang–Rhys factor counts the phonons in its relaxation. A barrier on the curves is the least classical energy at which the two states meet, with the carrier at its band's edge. Tunnelling or a crossing off the line can make a real activation energy far lower, and a repulsive centre's field adds to it. Marcus's is (released − λ)²/4λ, for the mean relaxation energy λ, where the two are within twofold. A capture is inverted if it releases more than the final charge's relaxation energy. Light's energies are vertical ones, between the level and that band's edge. They're given where they lie in the gap and both charges keep the carrier on the defect, and don't show that it glows. A width is at half height, for a Gaussian. It takes one vibration along the line for all those in the cell, and so is narrower than they would give wherever soft and stiff ones both take part. A cross-section is for direct capture by many phonons alone, into one final structure, and is the coefficient over √(3kT/m), with the density-of-states mass. It leaves out capture through excited or hydrogen-like states, other vibrations, Auger capture and light, so a real one can be far larger. The carrier is taken to be in its band, though many oxides trap holes by themselves. A host's atom between the sites, with an empty site beside it, has sometimes just swung aside by about 1 Å, with its bonds whole. A small v is a vacancy.", "notes_with_values_in_HSE06_unless_they_name_another_method": ["Some of these results are doubtful; see the notes after them."], "band_gap_eV": {"HSE06": 0.79, "DD-r²SCAN": 0.7, "HISS": 1.06, "r²SCAN": 0.45}, "level_above_valence_band_eV": {"HSE06": 0.61, "DD-r²SCAN": 0.59, "HISS": 0.83, "r²SCAN": 0.49}, "distance_between_the_minima_u½Å": {"HSE06": 1.7, "DD-r²SCAN": 1.59, "HISS": 2.83, "r²SCAN": 1.41}, "longest_move_of_an_atom_Å": {"HSE06": 0.07, "DD-r²SCAN": 0.07, "HISS": 0.21, "r²SCAN": 0.06}, "states": [{"charge": -2, "net_spin_μB": 1, "structure_in_HSE06": "One B lies 0.54 Å from a 4-fold site of Ge, with 3 Ge at 2.08 Å. A 4-fold site of Ge is empty, 2.99 Å from the B.", "relaxation_energy_eV": {"HSE06": 0.05, "DD-r²SCAN": 0.05, "HISS": 0.11, "r²SCAN": 0.04}, "phonon_energy_meV": {"HSE06": 12, "DD-r²SCAN": 13, "HISS": 12, "r²SCAN": 13}, "Huang_Rhys_factor": {"HSE06": 4.4, "DD-r²SCAN": 3.8, "HISS": 9.0, "r²SCAN": 3.0}}, {"charge": -3, "net_spin_μB": 0, "structure_in_HSE06": "One B lies 0.53 Å from a 4-fold site of Ge, with 3 Ge at 2.09 Å. A 4-fold site of Ge is empty, 2.98 Å from the B.", "relaxation_energy_eV": {"HSE06": 0.06, "DD-r²SCAN": 0.06, "HISS": 0.17, "r²SCAN": 0.04}, "phonon_energy_meV": {"HSE06": 13, "DD-r²SCAN": 14, "HISS": 13, "r²SCAN": 14}, "Huang_Rhys_factor": {"HSE06": 4.6, "DD-r²SCAN": 4.1, "HISS": 13.0, "r²SCAN": 3.3}}], "electron_capture": {"reaction": "B_Ge–v_Ge(-2) + e⁻ → B_Ge–v_Ge(-3)", "centre": "repulsive", "energy_released_eV": {"HSE06": 0.19, "DD-r²SCAN": 0.11, "HISS": 0.24, "r²SCAN": -0.05}, "barrier_on_the_curves_eV": {"HSE06": 0.04, "DD-r²SCAN": 0.01, "HISS": 0.01, "r²SCAN": 0.05}, "Marcus's_barrier_eV": {"HSE06": 0.07, "DD-r²SCAN": 0.02, "HISS": 0.02, "r²SCAN": 0.05}, "emitted_light_eV": {"HSE06": 0.13, "DD-r²SCAN": 0.05, "HISS": 0.07}, "its_width_at_0_K_eV": {"HSE06": 0.07}, "absorbed_light_that_frees_the_carrier_eV": {"HSE06": 0.24, "DD-r²SCAN": 0.16, "HISS": 0.35}, "doubts_on_the_cross_section": "In HSE06 the capture releases over three times its relaxation energy, where one vibration gives far too little, and other routes usually take over.", "direct_multiphonon_cross_section_at_300_K_cm²": {"HSE06": 3.8e-17, "DD-r²SCAN": 7.6e-17, "HISS": 1.1e-16, "r²SCAN": 2.3e-19}, "its_range_among_the_hybrids_in_decades": 0.5, "in_HSE06": {"coupling_eV_per_u½Å": 0.0073, "coupling_taken_at": "B_Ge–v_Ge(-3)", "Sommerfeld_factor_at_300_K": 0.033, "coefficient_at_300_K_cm³_per_s": 9.6e-10, "cross_section_cm²": {"150 K": 5.4e-18, "450 K": 7.8e-17}, "its_activation_energy_near_300_K_eV": 0.06}}, "hole_capture": {"reaction": "B_Ge–v_Ge(-3) + h⁺ → B_Ge–v_Ge(-2)", "centre": "attractive", "energy_released_eV": {"HSE06": 0.61, "DD-r²SCAN": 0.59, "HISS": 0.83, "r²SCAN": 0.49}, "barrier_rests_on_an_extended_curve_in": "HSE06 and HISS", "barrier_on_the_curves_eV": {"HSE06": "1.6 to over 2.5, by where the extension begins", "DD-r²SCAN": "not found, as too few points count", "r²SCAN": "not found, as too few points count"}, "Marcus's_barrier_eV": {"HSE06": 1.31, "DD-r²SCAN": 1.38, "HISS": 0.83, "r²SCAN": 1.23}, "emitted_light_eV": {"HSE06": 0.55, "DD-r²SCAN": 0.54, "HISS": 0.72}, "its_width_at_0_K_eV": {"HSE06": 0.06, "DD-r²SCAN": 0.06, "HISS": 0.06}, "absorbed_light_that_frees_the_carrier_eV": {"HSE06": 0.67, "DD-r²SCAN": 0.65, "HISS": 1.0}, "doubts_on_the_cross_section": "An attractive centre often captures much faster through its hydrogen-like states.", "in_HSE06": {"coupling_eV_per_u½Å": 0.024, "coupling_taken_at": "B_Ge–v_Ge(-2)", "Sommerfeld_factor_at_300_K": 8.8}}, "agreement_between_methods": {"the_level_lies": {"in the gap's upper half": "HSE06, DD-r²SCAN and HISS", "outside the gap": "r²SCAN"}, "the_electron's_capture_is": {"inverted": "HSE06, DD-r²SCAN and HISS", "not inverted": "r²SCAN"}, "the_hole's_capture_is": {"inverted": "HSE06, DD-r²SCAN, HISS and r²SCAN"}, "range_of_λ_among_the_hybrids_as_percent_of_its_mean": 105}, "atoms_in_HSE06": {"orbital_that_takes_the_carrier": "By Löwdin's projections at x = 0.5 and one k-point, which can make like atoms differ, it has 18% on Ge3 (mostly p), 13% on Ge1 (mostly p), 5% on Ge8 (mostly p) and 5% on Ge10 (mostly p), and 25% on the half of the atoms that is furthest from the defect.", "bonds_and_near_distances_that_change_most_Å_from_-2_to_-3": ["Ge1–Ge2 3.271 → 3.171", "Ge3–B1 4.150 → 4.069", "Ge2–B1 4.126 → 4.068", "Ge12–Ge3 2.492 → 2.511", "Ge9–Ge13 2.474 → 2.458", "Ge10–Ge14 2.474 → 2.458", "Ge15–Ge7 2.473 → 2.458", "Ge16–Ge8 2.473 → 2.459", "Ge11–Ge2 2.498 → 2.511"], "shortest_distances_between_a_vacancy's_neighbours_Å": ["Ge–Ge 3.21 → 3.17 (4.00 in the perfect crystal)", "Ge–Ge 3.21 → 3.17 (4.00 in the perfect crystal)", "Ge–Ge 3.27 → 3.17 (4.00 in the perfect crystal)", "Ge–B 4.13 → 4.07 (4.00 in the perfect crystal)", "Ge–B 4.13 → 4.07 (4.00 in the perfect crystal)", "Ge–B 4.15 → 4.07 (4.00 in the perfect crystal)"], "columns": "atom | place at x = 0, in Å from the defect's middle | move to x = 1, in Å | moments at x = 0 and 1, in μB", "nearest_atoms": ["B1 | -0.86 -0.86 -0.86 | 0.01 0.01 0.01 | 0.00 0.00", "Ge1 | 1.99 2.05 -0.26 | -0.01 -0.06 0.01 | 0.09 0.00", "Ge2 | 1.99 -0.26 2.05 | -0.01 0.01 -0.06 | 0.09 0.00", "Ge3 | -0.24 2.04 2.04 | -0.01 -0.05 -0.05 | 0.15 0.00", "Ge4 | 0.70 -1.84 -1.84 | 0.01 0.01 0.01 | 0.00 0.00", "Ge5 | -1.83 -1.84 0.70 | 0.00 0.01 0.01 | 0.00 0.00", "Ge6 | -1.83 0.70 -1.84 | 0.00 0.01 0.01 | 0.00 0.00", "Ge7 | 3.58 -1.86 0.93 | 0.02 -0.01 0.02 | 0.04 0.00", "Ge8 | 3.58 0.93 -1.86 | 0.02 0.02 -0.01 | 0.04 0.00", "Ge9 | -1.86 3.60 0.91 | -0.01 0.01 0.04 | 0.04 0.00", "Ge10 | -1.86 0.91 3.60 | -0.01 0.04 0.01 | 0.04 0.00", "Ge11 | 3.61 0.82 3.62 | -0.01 -0.02 -0.02 | 0.01 0.00", "Ge12 | 0.84 3.62 3.62 | -0.04 -0.02 -0.02 | 0.02 0.00", "Ge13 | -3.33 5.06 2.25 | -0.02 0.01 0.00 | 0.02 0.00", "Ge14 | -3.33 2.25 5.06 | -0.02 0.00 0.01 | 0.02 0.00", "Ge15 | 5.05 -3.34 2.26 | 0.01 -0.01 -0.01 | 0.02 0.00", "Ge16 | 5.05 2.26 -3.34 | 0.01 -0.01 -0.01 | 0.02 0.00"]}, "curves_in_HSE06": {"columns": "x | Q in u½Å | the cell's energy in eV above its own minimum, of B_Ge–v_Ge(-2) | of B_Ge–v_Ge(-3). Brackets mark a point that the curve leaves out, as one charge's electrons are changing their state there or before it, and a dash one that wasn't obtained.", "points": ["-7.30 | -12.40 | 2.762 | –", "-5.01 | -8.50 | 1.320 | (1.896)", "-3.44 | -5.84 | 0.638 | (1.089)", "-1.60 | -2.71 | 0.127 | 0.407", "0.00 | 0.00 | 0.000 | 0.061", "0.25 | 0.42 | 0.003 | 0.034", "0.50 | 0.85 | 0.014 | 0.015", "0.75 | 1.27 | 0.030 | 0.004", "1.00 | 1.70 | 0.054 | 0.000", "2.50 | 4.25 | (0.293) | 0.141", "4.10 | 6.96 | (0.817) | 0.604", "5.70 | 9.67 | – | 1.406", "7.35 | 12.48 | – | 2.609"]}, "host_crystal": {"primitive_cell_Å": ["0.0000 2.8289 -2.8289", "-2.8285 -2.8288 0.0000", "0.0000 2.8289 2.8289"], "supercell_matrix": [[3, 6, 3], [3, 0, 3], [3, 0, -3]], "nearest_image_Å": 17, "means_over_directions_in_HSE06": {"optical_permittivity": 15.36, "static_permittivity": 15.4}, "masses_of_one_band_and_valley_in_HSE06": {"electron": {"density_of_states": 0.21, "harmonic_mean": 0.12}, "hole": {"density_of_states": 0.39, "harmonic_mean": 0.077}}}, "notes_on_the_results": {"notes_with_values_in_HSE06_unless_they_name_another_method": ["In the search for starts this pair at -2 and -3 lay above its separated parts at every Fermi level, so there it isn't bound, and would last only while they can't move.", "In HSE06, DD-r²SCAN and r²SCAN B_Ge–v_Ge(-2) has a partly filled level, so its values are less sure.", "In HSE06 the range of the hole's barrier includes an extension from a point at which two orbitals seem to mix, which tends to be too high.", "In HSE06, DD-r²SCAN and r²SCAN part of the carrier's orbital lies far from the defect's middle, so its values may depend on the cell's size.", "In r²SCAN the level lies outside the gap, so one of the two charges would give up its carrier to a band."]}, "run_times": ["HSE06 relaxation and search for lower electronic states in our DFT code, 3 runs (215 atoms): 35 to 46 s each on one H100.", "HSE06 in our DFT code: both charges' relaxations, the points of both curves, and the searches for lower electronic states (215 atoms): 362 s on one H100.", "HSE06 relaxation of the perfect supercell, and band edges in the primitive cell, in our DFT code (216 atoms): 15 s on one H100.", "HSE06 electron–phonon couplings with the band edges in our DFT code (215 atoms): 279 s on one H100.", "DD-r²SCAN in our DFT code: both charges' relaxations, the points of both curves, and the searches for lower electronic states (215 atoms): 615 s on one H100.", "DD-r²SCAN relaxation of the perfect supercell, and band edges in the primitive cell, in our DFT code (216 atoms): 21 s on one H200.", "HISS in our DFT code: both charges' relaxations, the points of both curves, and the searches for lower electronic states (215 atoms): 418 s on one H100.", "HISS relaxation of the perfect supercell, and band edges in the primitive cell, in our DFT code (216 atoms): 36 s on one H200.", "r²SCAN in our DFT code: both charges' relaxations, the points of both curves, and the searches for lower electronic states (215 atoms): 3,825 s on 32 vCPUs (AMD EPYC 9755).", "r²SCAN relaxation of the perfect supercell, and band edges in the primitive cell, in our DFT code (216 atoms): 46 s on 32 vCPUs (AMD EPYC)."]}